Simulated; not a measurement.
{"formula": "LaOF", "space_group": "P4/nmm", "property": "band gap", "method": {"name": "HSE06, without phonons or spin–orbit coupling, but for the values that name the coupling", "program": "dft"}, "notes": ["HSE06's band edges were sought on its k-mesh, at points where the ground state's bands lie at or near their edges, and where its own levels pointed to a narrower gap. So a place that symmetry doesn't fix is usually taken from those bands, and is only rough.", "Coordinates of k are in the reciprocal axes of the conventional cell."], "values": {"band_gap_eV": 6.36, "gap_type": "indirect", "valence_top_at": "near k = (0.27, 0.27, 0.48)", "conduction_bottom_at": "M", "least_direct_gap_eV": 6.46, "least_direct_gap_at": "near k = (0.35, 0.35, 0.5)", "band_gap_with_spin_orbit_eV": 6.36}, "structure": {"origin_choice": 2, "cell": {"a": 4.076, "c": 5.825}, "sites": [["La", "2c", 0.25, 0.25, 0.2156], ["O", "2a", 0.75, 0.25, 0], ["F", "2b", 0.75, 0.25, 0.5]], "relaxed_in": "r²SCAN", "starting_structure": "a calculated one from the Materials Project"}, "ground_state": {"method": "r²SCAN", "program": "dft", "energy_above_hull_meV_per_atom": 0, "band_gap_eV": 5.05, "magnetic_order": "none"}, "notes_on_the_results": {"notes": ["Spin–orbit coupling doesn't change the gap in r²SCAN on this structure, and so is taken not to change HSE06's."], "on_the_method": {"known_error": "In our tests on 19 crystals other than halides to which it gave over 6 eV, HSE06 missed the measured gap, mostly an edge of absorption, by 0.65 eV on average, and was usually too narrow."}}, "run_times": {"this_property": ["HSE06 single point with band energies (6 atoms, 64 k-points, bands at 4 k-points): 68 s on 16 vCPUs (Intel Xeon).", "r²SCAN+SOC single point with band energies (6 atoms, 96 k-points, with a search for the band edges): 13 s on 16 vCPUs (AMD EPYC).", "Together these used 22 vCPU-minutes.", "Of these, the runs added for a study of the band edges with spin–orbit coupling used 3.5 vCPU-minutes."]}}